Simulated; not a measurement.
{"material": "amorphous Sc₀.₇Er₀.₃O₁.₅ on GaN", "family": "amorphous insulators on GaN and silicon carbide", "design": {"channel": "GaN", "host": "Sc", "guest": "Er", "share": 0.3, "nitrogen": 0}, "what": "one cell of amorphous Sc₀.₇Er₀.₃O₁.₅", "formula": "Er12Sc28O60", "method": "Quenched from the melt with the learned potential PET-MAD, which also gave the vibrations, and relaxed with its cell in r²SCAN (our DFT code). The gap with vibrations is from one snapshot, so its difference from the gap at rest is noisy. A gap is at Γ. It passes over one filled level for every 20 anions, and up to as many empty ones that are spread over fewer than ten atoms. Our DFT code is version 0.2.0, and VASP is version 6.6.1, in our patched build r10. PET-MAD gives forces in two ways, as the gradient of its energy and by a quicker direct prediction, which needn't agree with it. This cell was quenched with the gradient, and the glasses in the method's own check against measurements with the direct forces. The optical permittivity is from r²SCAN in VASP.", "check_against_measurements": {"summary": "Barriers for holes were compared with 18 photoemission values from three groups, mostly of simple oxides on GaN. A change of insulator within one group's values was 0.63 eV off, against 1.03 eV for predicting no change, but among the metal oxides alone it was hardly better than predicting no change. Barriers for electrons failed the same check (1.6 eV off, no better than no change), and oxynitrides, the interface's own dipole and the other properties are unchecked.", "properties": {"barrier for holes": {"bar": "missed, with an error in a change of 0.63 eV, where 0.5 was allowed and predicting no change gives 1.03", "least_change_taken_as_resolved": "0.65 eV"}}, "failed": {"barrier for electrons": "an error in a change of 1.63 eV, against a bar of 0.50 and 1.60 for predicting no change"}}, "known_limit": "Against 12 measured cases on GaN and SiC, ten of this method's conduction edges were within about 0.8 eV, as often high as low. MgO's was about 3 eV too low, and that of an oxide of Al and Ti 1.5 eV too high. So a change in the barrier for electrons between insulators was no better than predicting none. Where our DFT code holds a lanthanide's 4f shell in the core, it uses pslibrary's PAW files with an added f projector. That projector was set by agreement with VASP, so a repeat in VASP isn't wholly independent.", "caveats": ["The learned potential treated Er as Y. DFT has Er with its 4f shell in the core, so the edges leave out any 4f levels.", "By our own rule, a cell is partly crystallised if its cations' strongest Bragg peak is over half a perfect crystal's. Glassy ones have 0.15 to 0.4 of it, and some lie between.", "The hybrid's gaps of these glasses can miss those of real films by about 2 eV either way. Silica's is 9.9 eV against a measured 8.9 (Afanas'ev and Stesmans, 2000), and MgO's barriers on GaN are 2.3 eV for holes and 0.1 for electrons, against a measured 1.2 and 2.8 (Supardan and colleagues, 2019)."], "quench_ps": 14.1, "partly_crystallised": false, "density_g_cm3": 5.444, "optical_permittivity_zz": 4.139, "gap_ev": {"r2scan": 4.384, "hse06": 5.522, "dielectric_dependent_pbe0": 6.194, "dielectric_dependent_pbe0_with_vibrations": 5.851}, "cations": {"Er": {"anions_around": 6.333, "median_bond_angstrom": 2.27}, "Sc": {"anions_around": 5.679, "median_bond_angstrom": 2.095}}, "largest_force_left_ev_angstrom": 0.024, "structure_from_learned_potential": {"lattice_angstrom": [[10.952, 0.0, 0.0], [0.0, 10.952, 0.0], [0.0, 0.0, 10.952]], "sites_fractional": [["Er", 0.6185, 0.6761, 0.5746], ["Er", 0.3371, 0.581, 0.4261], ["Er", 0.1155, 0.3883, 0.5418], ["Sc", 0.3366, 0.9917, 0.9237], ["Sc", 0.3247, 0.789, 0.1434], ["O", 0.7552, 0.3698, 0.7098], ["O", 0.6766, 0.3242, 0.4321], ["Sc", 0.1542, 0.5185, 0.9651], ["O", 0.9477, 0.8335, 0.3873], ["O", 0.5508, 0.5128, 0.6587], ["O", 0.8641, 0.0895, 0.4796], ["O", 0.7492, 0.1438, 0.9328], ["O", 0.1115, 0.8021, 0.5771], ["Er", 0.4119, 0.119, 0.1893], ["O", 0.0123, 0.5606, 0.6002], ["O", 0.9616, 0.9525, 0.0377], ["O", 0.4607, 0.1136, 0.3921], ["O", 0.7188, 0.5831, 0.4175], ["Sc", 0.4387, 0.7252, 0.8413], ["O", 0.8092, 0.7447, 0.6148], ["Sc", 0.8226, 0.4039, 0.3431], ["O", 0.0048, 0.7022, 0.0998], ["Er", 0.6234, 0.8885, 0.0886], ["O", 0.2033, 0.0424, 0.8047], ["Sc", 0.9737, 0.3192, 0.0719], ["O", 0.278, 0.1162, 0.0427], ["Sc", 0.0536, 0.8074, 0.9548], ["Sc", 0.2195, 0.9335, 0.6622], ["O", 0.7575, 0.7611, 0.2117], ["O", 0.4407, 0.8317, 0.9893], ["O", 0.0652, 0.216, 0.203], ["O", 0.7501, 0.023, 0.2072], ["O", 0.4269, 0.3367, 0.509], ["Sc", 0.7042, 0.1927, 0.1075], ["O", 0.2035, 0.8845, 0.03], ["Sc", 0.5065, 0.3396, 0.3448], ["Sc", 0.1528, 0.6625, 0.6836], ["Sc", 0.4527, 0.9023, 0.4038], ["O", 0.454, 0.5447, 0.8844], ["O", 0.7506, 0.5937, 0.8499], ["Sc", 0.3502, 0.402, 0.7301], ["O", 0.1775, 0.4768, 0.3614], ["O", 0.4776, 0.5168, 0.298], ["O", 0.3715, 0.3188, 0.2025], ["O", 0.7553, 0.9644, 0.7436], ["Sc", 0.8872, 0.0359, 0.8788], ["Sc", 0.0231, 0.1418, 0.3848], ["Sc", 0.3268, 0.1651, 0.514], ["O", 0.0461, 0.9986, 0.2609], ["O", 0.6159, 0.9278, 0.4872], ["Sc", 0.1062, 0.0613, 0.0916], ["O", 0.5393, 0.0722, 0.0436], ["O", 0.9422, 0.3132, 0.4532], ["Er", 0.9102, 0.4942, 0.7691], ["O", 0.2644, 0.5304, 0.6154], ["O", 0.5028, 0.3066, 0.7671], ["O", 0.463, 0.726, 0.4643], ["O", 0.7593, 0.8068, 0.9751], ["O", 0.5912, 0.2182, 0.2392], ["Sc", 0.5924, 0.9817, 0.6682], ["Sc", 0.8582, 0.2268, 0.6239], ["Sc", 0.6155, 0.4606, 0.8338], ["O", 0.9349, 0.5433, 0.2936], ["O", 0.9567, 0.1046, 0.7219], ["O", 0.0035, 0.3292, 0.7012], ["O", 0.286, 0.7844, 0.7608], ["Er", 0.6761, 0.1044, 0.4019], ["Sc", 0.0992, 0.5937, 0.2248], ["Sc", 0.5979, 0.3335, 0.6041], ["Sc", 0.6139, 0.6576, 0.2764], ["O", 0.8243, 0.316, 0.18], ["O", 0.0779, 0.6375, 0.8476], ["O", 0.5902, 0.3373, 0.9885], ["O", 0.2243, 0.7115, 0.305], ["O", 0.2441, 0.2628, 0.6562], ["O", 0.9436, 0.4639, 0.9639], ["O", 0.1062, 0.0317, 0.5198], ["O", 0.2824, 0.6104, 0.0762], ["O", 0.4744, 0.0395, 0.8003], ["Sc", 0.7687, 0.7865, 0.7973], ["Er", 0.9257, 0.933, 0.6003], ["Er", 0.9031, 0.6596, 0.4591], ["Sc", 0.1983, 0.3312, 0.252], ["O", 0.315, 0.9457, 0.268], ["O", 0.2219, 0.3865, 0.8647], ["O", 0.9567, 0.8609, 0.8048], ["O", 0.629, 0.5725, 0.1152], ["O", 0.5782, 0.7889, 0.74], ["O", 0.6544, 0.1541, 0.6121], ["Er", 0.1505, 0.8841, 0.3841], ["Er", 0.8138, 0.6239, 0.055], ["O", 0.1141, 0.4364, 0.1252], ["Er", 0.4578, 0.4743, 0.0816], ["Sc", 0.8902, 0.8939, 0.2133], ["Sc", 0.1172, 0.2117, 0.7956], ["Sc", 0.5723, 0.1752, 0.8814], ["O", 0.0204, 0.1793, 0.9579], ["O", 0.35, 0.9712, 0.5469], ["O", 0.5039, 0.8049, 0.2312], ["O", 0.1926, 0.2322, 0.4099]]}, "structure_after_r2scan": {"lattice_angstrom": [[10.784, 0.212, -0.171], [0.212, 10.892, 0.137], [-0.171, 0.137, 10.982]], "sites_fractional": [["Er", 0.6091, 0.7006, 0.5675], ["Er", 0.3457, 0.5727, 0.4338], ["Er", 0.13, 0.3859, 0.552], ["Sc", 0.3384, 0.9895, 0.9239], ["Sc", 0.327, 0.7819, 0.1447], ["O", 0.7616, 0.3637, 0.7055], ["O", 0.6836, 0.324, 0.4341], ["Sc", 0.1441, 0.5249, 0.9826], ["O", 0.9889, 0.7645, 0.3301], ["O", 0.5607, 0.5274, 0.6513], ["O", 0.8541, 0.0949, 0.4876], ["O", 0.7472, 0.1398, 0.9391], ["O", 0.0976, 0.8015, 0.5707], ["Er", 0.4075, 0.1276, 0.1826], ["O", 0.0053, 0.5557, 0.5998], ["O", 0.9679, 0.946, 0.0372], ["O", 0.4508, 0.1045, 0.3772], ["O", 0.7057, 0.6022, 0.4245], ["Sc", 0.436, 0.7238, 0.8414], ["O", 0.8091, 0.7617, 0.6069], ["Sc", 0.8314, 0.3852, 0.3415], ["O", 0.0118, 0.6844, 0.0804], ["Er", 0.6209, 0.8868, 0.0874], ["O", 0.2025, 0.0378, 0.7983], ["Sc", 0.9856, 0.313, 0.0804], ["O", 0.2749, 0.1178, 0.0313], ["Sc", 0.0605, 0.8032, 0.9469], ["Sc", 0.2201, 0.9367, 0.6544], ["O", 0.7592, 0.754, 0.1996], ["O", 0.4469, 0.8282, 0.9876], ["O", 0.0947, 0.2081, 0.2108], ["O", 0.7466, 0.0105, 0.2068], ["O", 0.4258, 0.3647, 0.4851], ["Sc", 0.7088, 0.1794, 0.1144], ["O", 0.2062, 0.8828, 0.0283], ["Sc", 0.5144, 0.351, 0.3315], ["Sc", 0.1452, 0.6622, 0.6816], ["Sc", 0.4421, 0.9088, 0.3996], ["O", 0.4543, 0.5398, 0.8749], ["O", 0.7548, 0.5972, 0.8436], ["Sc", 0.347, 0.4113, 0.7573], ["O", 0.1735, 0.4858, 0.379], ["O", 0.4772, 0.5282, 0.2854], ["O", 0.3718, 0.3264, 0.1979], ["O", 0.7432, 0.9787, 0.735], ["Sc", 0.8892, 0.0402, 0.8808], ["Sc", 0.0344, 0.1401, 0.3895], ["Sc", 0.3657, 0.177, 0.5291], ["O", 0.0276, 0.9937, 0.2702], ["O", 0.6106, 0.9172, 0.4849], ["Sc", 0.1165, 0.0483, 0.1034], ["O", 0.5362, 0.0724, 0.0483], ["O", 0.9587, 0.3088, 0.4602], ["Er", 0.9164, 0.4926, 0.7721], ["O", 0.2651, 0.5297, 0.6256], ["O", 0.5132, 0.3178, 0.763], ["O", 0.4286, 0.7395, 0.4801], ["O", 0.7587, 0.811, 0.9704], ["O", 0.5938, 0.2148, 0.242], ["Sc", 0.565, 0.9852, 0.6648], ["Sc", 0.8778, 0.2384, 0.6216], ["Sc", 0.622, 0.4619, 0.8295], ["O", 0.9146, 0.5338, 0.2969], ["O", 0.959, 0.1059, 0.7255], ["O", 0.0178, 0.3297, 0.709], ["O", 0.2752, 0.7826, 0.7637], ["Er", 0.6651, 0.0993, 0.4072], ["Sc", 0.0785, 0.6056, 0.2454], ["Sc", 0.595, 0.3503, 0.5967], ["Sc", 0.6194, 0.6549, 0.2649], ["O", 0.8399, 0.29, 0.1882], ["O", 0.0679, 0.6314, 0.8417], ["O", 0.5862, 0.335, 0.991], ["O", 0.2367, 0.7049, 0.2944], ["O", 0.264, 0.2675, 0.6724], ["O", 0.9406, 0.4571, 0.9672], ["O", 0.1012, 0.0196, 0.5162], ["O", 0.2933, 0.6139, 0.0557], ["O", 0.4705, 0.0463, 0.8078], ["Sc", 0.7629, 0.7959, 0.7921], ["Er", 0.9212, 0.9419, 0.613], ["Er", 0.8942, 0.6572, 0.4615], ["Sc", 0.2053, 0.3387, 0.272], ["O", 0.2952, 0.9506, 0.2583], ["O", 0.2212, 0.3855, 0.8876], ["O", 0.9519, 0.8659, 0.8045], ["O", 0.6316, 0.5686, 0.1032], ["O", 0.5709, 0.7951, 0.7393], ["O", 0.5722, 0.1578, 0.5831], ["Er", 0.1461, 0.8682, 0.3786], ["Er", 0.8133, 0.6226, 0.0438], ["O", 0.1098, 0.4433, 0.1443], ["Er", 0.458, 0.4766, 0.0734], ["Sc", 0.8935, 0.8832, 0.1966], ["Sc", 0.1335, 0.2131, 0.814], ["Sc", 0.5696, 0.1781, 0.8862], ["O", 0.0235, 0.1733, 0.9662], ["O", 0.3683, 0.9847, 0.5668], ["O", 0.5051, 0.8097, 0.2348], ["O", 0.2034, 0.2329, 0.4301]]}, "run_times": ["r²SCAN and HSE06 on the channel's crystal in our DFT code (4 atoms): 11 s on 16 vCPUs (Intel Xeon).", "melt and quench of the insulator on the channel with PET-MAD, 10 runs (287 atoms): 1,365 to 4,571 s each on 16 vCPUs (AMD EPYC).", "r²SCAN relaxation of the stack in our DFT code, 10 runs (377 atoms): 403 to 1,712 s each on 16 vCPUs (AMD EPYC, Intel Xeon).", "melt, quench and vibrations of the glass with PET-MAD, on its energy's gradient, 6 runs (100 atoms): 4,101 to 4,257 s each on 4 vCPUs (AMD EPYC).", "r²SCAN relaxation of the glass in our DFT code, 6 runs (100 atoms): 101 to 444 s each on 16 vCPUs (AMD EPYC, Intel Xeon).", "levels of the glass in our DFT code, once with HSE06 and twice with dielectric-dependent PBE0, 6 runs (100 atoms): 224 to 337 s each on 16 vCPUs (AMD EPYC)."]}